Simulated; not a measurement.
{"formula": "Ni2PdAs", "space_group": "Cmcm", "property": "Bader charges", "method": {"name": "r²SCAN, with Bader's analysis of the density", "program": "our DFT code", "known_error": "In our tests on over 100 crystals, our DFT code's and VASP's mean charges of an element differed by 0.01 e in the median, and by about 0.3 e at most, in perchlorates, where our DFT code's match a calculation with all the electrons."}, "notes": ["A Bader charge is not an oxidation state: in a salt it's usually smaller, and in an alloy it also counts how the atoms share the space.", "Our own script averages the atoms' charges, and gives any maximum of the density on a bond between two like atoms of a non-metal or metalloid to those atoms.", "Electrons between the atoms, as in an electride, count as an atom's unless the density has a maximum there."], "values": {"mean_charges_e": {"Ni": 0.13, "Pd": -0.13, "As": -0.12}, "mean_basin_volumes_Å3": {"Ni": 11.0, "Pd": 16.0, "As": 13.6}}, "structure": {"cell": {"a": 3.592, "b": 8.679, "c": 6.621}, "sites": [["Ni", "8f", 0, 0.1396, 0.0529], ["Pd", "4c", 0, 0.4441, 0.25], ["As", "4c", 0, 0.7291, 0.25]], "relaxed_in": "r²SCAN", "starting_structure": "a calculated one from the Alexandria database"}, "ground_state": {"method": "r²SCAN", "program": "our DFT code", "energy_above_hull_meV_per_atom": 23, "magnetic_order": "none"}, "run_times": {"this_property": ["Our DFT code, r²SCAN single point with Bader charges (8 atoms, 800 k-points): 39 s on 4 vCPUs (AMD EPYC)."]}}